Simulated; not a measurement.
{"material": "amorphous Si₅₆H₂₆C₁₃N₅ at 1.908 g/cm³", "family": "covalent amorphous films", "design": {"base": "Si", "second": "N", "second_percent": 5, "third": "C", "third_percent": 13, "fourth": "H", "fourth_percent": 26, "packing": 83}, "nominal_atomic_percent": {"C": 13.0, "H": 26.0, "N": 5.0, "Si": 56.0}, "method": "One cell of this glass, which learned potentials quenched from the melt and DFT then relaxed. One cell's values scatter about the glass's. Springs hindered gas molecules from forming while it was hot, and where there is Si they also hinder any O from bonding to C or H. The density is an input. So fast a quench leaves far more dangling bonds than a real film has, and the composition may really crystallise or unmix. VASP then calculated the cells in r²SCAN+rVV10 at one k-point, without spin. A cell counts as relaxed if no force is over 0.15 eV/Å. A learned potential proposes how the ions follow a strain or a field, and directions in which it slides are pinned. That can leave one cell's modulus a fifth too high. The moduli are Voigt's averages, an upper bound. Neighbours are counted within 0.4 Å of the sum of their covalent radii but not across four-membered rings, and their means are over the atoms other than hydrogen. The mean bond length averages each kind of bond's median, and leaves out bonds to hydrogen. The formation energy is from the elements' crystals and molecules, whose runs had their own cutoff and k-meshes, with no correction. The electrons' responses are plain r²SCAN's. The spectrum is of independent electrons on a finer mesh, with the empty bands raised by HSE06's shift. The index is at 633 nm, from ε∞ in a finite field, with that spectrum's dispersion. A defect's absorption can pull a cell's index below √ε∞.", "check_against_measurements": {"summary": "Against measurements on deposited films, at their measured densities, this method's mean error, and its root-mean-square error in a change, were: Young's modulus 15% high and 31% (9 cases, and 4 with no value); index 31% high and 76% (10 cases, and 7 with no value); dielectric constant κ 4% low and 23% (13 cases, and 1 with no value). Over amorphous materials of all sorts, they were 1% high and 2% for 50 bond lengths, and 1% high and 13% for 53 coordination numbers. The index did no better than predicting no change. No formation energy or thermal conductivity was compared.", "properties": {"Young's modulus": {"bar": "missed, with an error in a change of 31%, against a bar of 22% and 143% for predicting no change", "least_change_taken_as_resolved": "37%"}, "dielectric constant κ": {"bar": "missed, with an error in a change of 23%, against a bar of 15% and 40% for predicting no change", "least_change_taken_as_resolved": "27%"}, "mean bond length": {"bar": "missed, with an error in a change of 2.7% among films, against a bar of 2% and 22% for predicting no change", "least_change_taken_as_resolved": "4%"}, "mean coordination number": {"bar": "missed, with an error in a change of 13% (15% among films), against a bar of 10% and 69% for predicting no change", "least_change_taken_as_resolved": "17%"}}, "failed": {"refractive index": "an error in a change of 76%, against a bar of 3.5% and 18% for predicting no change"}}, "caution": "Some of these results are doubtful; see the notes after them.", "atoms_in_the_cell": {"C": 16, "H": 32, "N": 6, "Si": 69}, "density_g_per_cm3": 1.908, "youngs_modulus_gpa": 70.287, "mean_coordination": 3.846, "mean_bond_length_angstrom": 2.207, "formation_energy_ev_per_atom": 0.106, "pressure_gpa": -1.961, "bulk_modulus_gpa": 41.645, "shear_modulus_gpa": 28.837, "hse06_gap_between_levels_at_gamma_ev": 0.444, "failures": ["It gave no response to a field. Its gap in r²SCAN is under 0.25 eV, which is too narrow for a finite field."], "structure_from_the_learned_potential": {"cubic_cell_side_angstrom": 12.504, "positions_angstrom": {"C": [[5.783, 10.688, 7.414], [5.215, 8.658, 12.24], [9.721, 2.222, 7.824], [5.83, 4.643, 7.48], [6.635, 5.668, 6.593], [10.359, 0.613, 9.7], [5.941, 6.783, 3.174], [6.444, 7.834, 12.184], [7.042, 9.475, 9.9], [3.519, 4.409, 10.238], [6.381, 5.336, 3.414], [4.681, 4.994, 10.489], [7.074, 4.813, 2.128], [8.285, 3.489, 4.995], [7.406, 10.669, 0.189], [10.279, 1.828, 9.137]], "H": [[8.433, 11.85, 7.333], [2.74, 4.299, 10.989], [4.76, 2.36, 8.368], [5.65, 2.281, 0.867], [5.524, 7.271, 4.056], [10.622, 2.684, 9.726], [5.013, 9.937, 7.227], [3.292, 4.004, 9.258], [4.862, 5.357, 11.501], [3.801, 11.443, 9.591], [10.366, 3.295, 2.875], [10.495, 2.685, 7.202], [7.946, 2.873, 5.823], [9.293, 1.393, 7.265], [6.383, 4.921, 1.282], [7.261, 3.739, 2.195], [5.949, 9.515, 10.027], [5.162, 11.254, 11.216], [5.97, 11.201, 6.468], [7.432, 12.169, 10.436], [9.457, 4.566, 10.088], [7.1, 4.155, 9.813], [6.347, 6.835, 0.121], [9.37, 3.565, 5.08], [6.789, 7.383, 2.835], [3.22, 7.396, 10.845], [5.37, 11.432, 8.099], [8.955, 2.987, 7.969], [6.958, 2.035, 7.564], [3.178, 1.832, 10.267], [8.078, 2.941, 4.076], [5.185, 6.858, 2.386]], "N": [[6.74, 6.696, 9.177], [7.8, 8.504, 7.278], [9.315, 6.154, 7.965], [9.536, 10.592, 10.603], [8.96, 7.064, 10.633], [8.528, 11.184, 8.091]], "Si": [[12.26, 4.771, 5.911], [1.175, 2.207, 7.872], [7.646, 6.825, 7.698], [11.857, 8.18, 6.518], [12.265, 0.884, 5.922], [10.641, 10.015, 5.686], [2.346, 11.385, 9.891], [7.313, 9.932, 8.146], [0.915, 4.637, 7.964], [7.292, 10.1, 4.164], [5.526, 10.452, 12.428], [1.191, 2.963, 2.512], [1.47, 10.683, 7.735], [10.145, 3.43, 1.402], [8.513, 8.873, 5.733], [0.951, 0.743, 1.56], [0.52, 2.778, 4.778], [5.708, 2.794, 7.308], [9.902, 11.397, 9.112], [2.347, 6.492, 1.124], [2.746, 4.765, 2.872], [8.774, 9.101, 2.606], [8.851, 5.467, 1.442], [1.844, 1.224, 10.002], [7.845, 10.82, 10.913], [10.646, 10.332, 1.651], [4.778, 2.37, 5.215], [2.475, 6.151, 6.764], [2.693, 10.806, 4.001], [1.782, 12.14, 5.782], [11.017, 0.502, 11.467], [10.547, 12.21, 4.605], [10.842, 10.71, 11.771], [0.52, 5.698, 12.14], [4.513, 11.666, 1.564], [4.776, 4.485, 4.125], [1.676, 8.403, 6.915], [9.382, 7.215, 12.311], [0.249, 8.25, 9.061], [0.464, 1.648, 11.907], [12.31, 5.964, 9.714], [7.831, 12.23, 1.313], [9.947, 7.047, 2.863], [9.112, 6.8, 4.908], [7.481, 5.192, 4.969], [3.479, 8.132, 12.121], [5.984, 0.775, 3.968], [7.336, 7.716, 10.443], [11.637, 10.255, 7.926], [2.237, 11.31, 1.623], [11.796, 8.351, 2.28], [1.424, 5.877, 4.612], [12.384, 3.643, 0.608], [1.396, 7.636, 3.025], [7.849, 8.862, 0.56], [2.497, 1.91, 5.897], [11.671, 7.491, 0.137], [9.738, 1.094, 0.866], [9.833, 5.928, 9.623], [11.283, 12.501, 2.345], [2.772, 8.582, 4.659], [8.179, 12.215, 3.795], [10.464, 6.235, 6.624], [6.073, 5.099, 9.276], [0.007, 9.172, 11.254], [4.735, 5.607, 6.263], [5.872, 1.016, 1.639], [5.088, 11.089, 3.766], [2.04, 10.065, 11.989]]}}, "structure_relaxed_by_dft": {"cubic_cell_side_angstrom": 12.504, "positions_angstrom": {"C": [[5.764, 10.699, 7.413], [5.182, 8.655, 12.189], [9.757, 2.289, 7.824], [5.842, 4.615, 7.491], [6.673, 5.641, 6.585], [10.358, 0.636, 9.682], [6.042, 6.773, 3.198], [6.446, 7.825, 12.163], [7.036, 9.478, 9.895], [3.469, 4.422, 10.141], [6.434, 5.308, 3.424], [4.592, 5.082, 10.417], [7.109, 4.79, 2.128], [8.336, 3.442, 4.987], [7.385, 10.667, 0.183], [10.272, 1.87, 9.148]], "H": [[8.293, 11.948, 7.425], [2.646, 4.332, 10.849], [4.802, 2.298, 8.378], [5.552, 2.262, 0.922], [5.691, 7.277, 4.104], [10.581, 2.72, 9.768], [4.987, 9.951, 7.214], [3.332, 3.926, 9.185], [4.692, 5.541, 11.405], [3.801, 11.439, 9.676], [10.406, 3.281, 2.909], [10.527, 2.851, 7.273], [7.917, 2.775, 5.742], [9.43, 1.456, 7.197], [6.411, 4.922, 1.285], [7.293, 3.709, 2.179], [5.939, 9.501, 10.023], [5.215, 11.306, 11.194], [5.961, 11.234, 6.477], [7.415, 12.197, 10.431], [9.348, 4.539, 10.079], [7.023, 4.14, 9.879], [6.35, 6.831, 0.123], [9.412, 3.517, 5.176], [6.918, 7.325, 2.83], [3.019, 7.488, 10.776], [5.362, 11.429, 8.126], [8.92, 2.985, 7.959], [6.98, 1.982, 7.518], [3.19, 1.841, 10.302], [8.214, 2.954, 4.016], [5.261, 6.884, 2.433]], "N": [[6.753, 6.688, 9.161], [7.814, 8.498, 7.284], [9.34, 6.155, 7.954], [9.512, 10.611, 10.589], [8.968, 7.067, 10.62], [8.507, 11.193, 8.069]], "Si": [[12.318, 4.86, 5.864], [1.2, 2.245, 7.864], [7.661, 6.813, 7.69], [11.949, 8.182, 6.476], [12.258, 0.925, 5.864], [10.657, 9.994, 5.699], [2.338, 11.418, 9.963], [7.296, 9.929, 8.141], [0.949, 4.695, 7.917], [7.284, 10.074, 4.178], [5.49, 10.442, 12.395], [1.191, 2.994, 2.512], [1.467, 10.712, 7.804], [10.155, 3.427, 1.435], [8.509, 8.854, 5.733], [0.95, 0.759, 1.583], [0.506, 2.822, 4.758], [5.725, 2.761, 7.304], [9.886, 11.418, 9.091], [2.405, 6.378, 0.972], [2.754, 4.805, 2.875], [8.758, 9.096, 2.603], [8.882, 5.473, 1.441], [1.846, 1.254, 10.022], [7.817, 10.842, 10.903], [10.621, 10.335, 1.655], [4.765, 2.358, 5.215], [2.581, 6.281, 6.793], [2.565, 10.62, 4.049], [1.733, 12.097, 5.805], [10.994, 0.506, 11.467], [10.541, 12.208, 4.602], [10.799, 10.712, 11.778], [0.489, 5.656, 12.115], [4.488, 11.602, 1.559], [4.783, 4.489, 4.126], [1.621, 8.362, 7.413], [9.389, 7.218, 12.301], [0.103, 8.205, 9.188], [0.449, 1.631, 11.918], [12.255, 5.885, 9.727], [7.791, 12.23, 1.318], [9.978, 7.063, 2.857], [9.134, 6.791, 4.9], [7.534, 5.144, 4.975], [3.471, 8.144, 12.061], [5.912, 0.711, 3.988], [7.327, 7.716, 10.438], [11.619, 10.237, 7.96], [2.198, 11.311, 1.692], [11.828, 8.369, 2.258], [1.518, 6.055, 4.627], [12.369, 3.618, 0.602], [1.485, 7.627, 2.757], [7.841, 8.842, 0.555], [2.483, 1.887, 5.886], [11.669, 7.464, 0.132], [9.702, 1.108, 0.861], [9.79, 5.887, 9.626], [11.269, 0.02, 2.333], [2.984, 8.308, 4.4], [8.129, 12.201, 3.801], [10.492, 6.257, 6.617], [6.047, 5.11, 9.285], [12.493, 9.192, 11.329], [4.794, 5.608, 6.266], [5.805, 0.989, 1.664], [5.028, 10.981, 3.764], [2.026, 10.065, 12.057]]}}, "notes_on_the_results": {"known_limit": "A later test found that the cells of amorphous Si₅₆H₂₆C₁₃N₅ at 1.908 g/cm³ (a packing of 83) have partly unmixed. On average, Si is 79% of the atoms in a cell's richer half and 40% in the other, where a random mix would give about 63% and 49%. The means over the cells may therefore depend on their size, and needn't be a uniform film's. "}, "run_times": ["melt and quenches on learned NEPs in LAMMPS, and an anneal on PET-MAD-S 1.6, 6 runs (122 to 123 atoms): 4,452 to 5,235 s each on 4 vCPUs (AMD EPYC, Intel Xeon).", "r²SCAN+rVV10 relaxation in VASP, 6 runs (122 to 123 atoms): 611 to 1,535 s each on 16 vCPUs (AMD EPYC, Intel Xeon).", "r²SCAN response to a field in VASP, 3 runs (122 to 123 atoms): 2,064 to 2,372 s each on 16 vCPUs (AMD EPYC).", "r²SCAN+rVV10 force constants in VASP, 3 runs (122 to 123 atoms): 955 to 1,319 s each on 16 vCPUs (AMD EPYC).", "r²SCAN+rVV10 elastic constants in VASP, 6 runs (122 to 123 atoms): 1,195 to 1,577 s each on 16 vCPUs (AMD EPYC, Intel Xeon).", "HSE06 levels in VASP, 4 runs (122 to 123 atoms): 136 to 214 s each on 16 vCPUs (AMD EPYC, Intel Xeon).", "r²SCAN optical spectrum in VASP, 4 runs (122 to 123 atoms): 748 to 1,061 s each on 16 vCPUs (AMD EPYC, Intel Xeon).", "r²SCAN response to a field in VASP, with no result: 123 s on 16 vCPUs (AMD EPYC)."]}